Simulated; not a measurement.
{"formula": "Sc4Pd2ZnAl", "space_group": "R-3m", "property": "plasma frequency and Fermi velocity", "method": {"name": "r²SCAN", "program": "The DFT code and BoltzTraP2 26.3.1", "known_error": "In our tests on 28 metals, its plasma frequencies missed the measured ones by 13% in the median and were mostly too high, most of all in the magnets Fe and FeSn, at 1.7 and 2.6 times the measured."}, "notes": ["BoltzTraP2 interpolated the bands from 396 irreducible k-points. The sums over the Fermi surface are at 300 K, without spin–orbit coupling. The plasma frequency is Drude's, unscreened. All electrons are taken to have one mean free path λ, which isn't calculated. Correlations that make electrons heavier are left out."], "structure": {"cell": {"a": 4.71, "c": 23.093}, "sites": [["Sc", "6c", 0, 0, 0.1225], ["Sc", "6c", 0, 0, 0.373], ["Pd", "6c", 0, 0, 0.245], ["Zn", "3a", 0, 0, 0], ["Al", "3b", 0, 0, 0.5]], "relaxed_in": "r²SCAN", "starting_structure": "a calculated one from the Alexandria database"}, "values": {"plasma_frequency_eV": 4.41, "rms_fermi_velocity_1e5_m_per_s": 4.8, "resistivity_times_mean_free_path_1e-16_ohm_m2": 12.5, "lowest_plasma_frequency_eV": 4.25, "highest_plasma_frequency_eV": 4.49, "resistivity_times_mean_free_path_along_best_axis_1e-16_ohm_m2": 12.2, "resistivity_times_mean_free_path_along_worst_axis_1e-16_ohm_m2": 13.2}, "ground_state": {"method": "r²SCAN", "program": "dft", "energy_above_hull_meV_per_atom": 37, "magnetic_order": "none"}, "notes_on_the_results": {"notes": ["The plasma frequency is 4.49 eV in the ab plane and 4.25 along c, with a root mean square of 4.41. On their own k-mesh, these sums have 0.60 states per eV and atom at the Fermi level.", "The resistivity times λ is 12.2 × 10⁻¹⁶ Ω m² in the ab plane and 13.2 along c, with a harmonic mean of 12.5."]}, "run_times": {"this_property": ["r²SCAN single point with band energies, 2 runs (8 atoms, 338 k-points): 10 s (bands at 58 k-points) and 19 s (bands at 144 k-points) on 4 vCPUs (AMD EPYC).", "r²SCAN single point with band energies, 3 runs (8 atoms, 338 k-points): from 12 s (bands at 320 k-points) to 13 s (bands at 396 k-points) on 16 vCPUs (AMD EPYC), summing to 38 s.", "BoltzTraP2, band interpolation and Boltzmann transport, 3 runs (8 atoms, 6 bands): from 6 s (58 irreducible k-points) to 8 s (396 irreducible k-points) on 4 vCPUs (AMD EPYC), summing to 21 s.", "Together these used 13 vCPU-minutes."]}}